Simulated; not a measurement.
{"formula": "Cs2Te3", "space_group": "Cmc2_1", "property": "point defect", "of": {"defect": "I on Te's site", "site": ["Te", "8b", 0.2495, 0.3326, 0.8516]}, "method": {"name": "HSE06 supercell at one k-point, with the atoms held where r²SCAN+rVV10 left them after a search in PBEsol, and corrected for its size", "program": "VASP 6.6.1, with our DFT code for the band gap and the permittivities, and pydefect 0.10.1 for the correction"}, "notes": ["Charges from +1 to −1 were calculated, in a supercell of 50 atoms whose images lie 12.1 Å apart. There, at one mean-value k-point, away from Γ, VASP relaxed eleven defect structures with PBEsol, and then, with r²SCAN+rVV10, the best at each charge that the defect held. A relaxation stops, often at its first step in the second functional, once it is predicted to gain under 4 meV more in the first or 8 meV in the second, and that gain is counted. One that runs out of steps may have up to 50 meV left. The size correction (after Kumagai and Oba) uses a static permittivity of 6.0 to 14.5 by axis. Of two sites it is on the one that is lowest at a charge of +1, by 1.59 eV in PBEsol. Its other charges were started only there, and on another site its levels may differ.", "Only the nearest neighbours are listed, so longer bonds may be left out.", "The remaining notes are on the crystal's structure and ground state.", "Without spin–orbit coupling, a narrow gap in r²SCAN+rVV10 of a compound of Sb, Te, Hg or Tl can be too wide as well as too narrow."], "caution": "Some of these results are doubtful; see the notes after them.", "structure": {"cell": {"a": 8.581, "b": 12.132, "c": 8.567}, "sites": [["Cs", "4a", 0, 0.0802, 0], ["Cs", "4a", 0, 0.4095, 0.2168], ["Te", "4a", 0, 0.2808, 0.6539], ["Te", "8b", 0.2495, 0.3326, 0.8516]], "relaxed_in": "r²SCAN+rVV10", "starting_structure": "a calculated one from the Materials Project"}, "values": {"host_band_gap_eV": 1.16, "stable_charges": [1, 0], "further_charges_may_be_stable": true, "transition_levels": [{"charges": "+1/0", "above_valence_band_eV": 0.69, "below_conduction_band_eV": 0.48}]}, "ground_state": {"method": "r²SCAN+rVV10", "program": "our DFT code", "energy_above_hull_meV_per_atom": 0, "magnetic_order": "none"}, "notes_on_the_results": {"notes": ["VASP then ran HSE06 on three of the defect's structures and on the perfect cell, with the atoms held. Those are the states that were stable in r²SCAN or might become so, and the hybrid hasn't tested any other charge. The valence-band top is the perfect cell's highest level, moved by r²SCAN's step from its k-point to the true top, and the gap of 1.2 eV is HSE06's by our DFT code. These values leave out spin–orbit coupling, which narrows the ground state's gap by 0.05 eV.", "A charge of −1 isn't counted, since its last carriers may belong to the host, and stay near the defect only in so small a cell. But it may be a real state of the defect.", "As the Fermi level rises through the gap, the defect's charge seems to go from +1 to 0, then −1. (+1/0) lies 0.69 eV above the valence-band top and 0.48 eV below the conduction-band bottom. (0/−1) isn't settled, and came out 0.98 eV above the valence-band top and 0.18 eV below the conduction-band bottom.", "Counting from the valence-band top, the study from r²SCAN+rVV10's energies, in the same gap, has (+1/0) at 0.68 eV.", "At a charge of +1, it has 3 Te at 3.58 to 4.35 Å and 6 Cs at 3.82 to 3.90 Å, where Te had 3 Te at 2.80 to 4.28 Å and 6 Cs at 3.82 to 3.96 Å, and one Te atom has moved 0.8 Å away from the defect's site. At a charge of 0, with one unpaired electron and 63% of the atoms' spin on three Te, it has 4 Te at 3.61 to 4.39 Å and 6 Cs at 3.76 to 3.98 Å, where Te had 4 Te at 2.80 to 4.30 Å and 6 Cs at 3.82 to 3.96 Å. At a charge of −1, it has 3 Te at 3.58 to 4.11 Å and 6 Cs at 3.68 to 4.12 Å, where Te had 3 Te at 2.80 to 4.30 Å and 5 Cs at 3.82 to 3.96 Å, and lies 0.5 Å off the site.", "At a charge of −1 the extra electrons spread widely from each of the search's usual starting structures that settled in PBEsol, whose conduction band lies too low. So three distorted starting structures were relaxed again at a k-point where that band lies 0.17 eV higher. None gave a settled structure with those electrons localised in the gap. A DX centre isn't ruled out."], "on_the_method": {"known_error": "Twenty donors' levels were 0.13 eV from measured ones on average, but the eight deeper than 0.1 eV were 0.3 off and the worst 1.2."}}, "run_times": {"this_property": ["Our DFT code, r²SCAN single point, 2 runs (10 atoms): 14 s (3×3×3 k-mesh) and 29 s (90 k-points) on 4 vCPUs (AMD EPYC).", "Our DFT code, r²SCAN single point with band energies (10 atoms, 60 k-points, bands at 78 k-points): 23 s on 16 vCPUs (AMD EPYC).", "Our DFT code, r²SCAN single point with band energies (10 atoms, 60 k-points, bands at 17 k-points): 37 s on 4 vCPUs (AMD EPYC).", "Our DFT code, HSE06 single point with band energies (10 atoms, 48 k-points, bands at 3 k-points): 2.4 min on 32 vCPUs (Intel Xeon).", "Our DFT code, r²SCAN single point with band energies (10 atoms, 48 k-points, bands at 4 k-points): 20 s on 4 vCPUs (AMD EPYC).", "Our DFT code, r²SCAN DFPT Γ-point phonons, permittivity and Born charges with their ground state (10 atoms, 60 k-points, 240-point k-mesh for the density and further k-points of its own for the field's response): 5.3 min on 16 vCPUs (Intel Xeon).", "pydefect, finite-size charge corrections, 12 runs: 2 to 3 s each on 4 vCPUs, summing to 25 s.", "Its runs, timed or not, include those on the perfect crystal, and the semilocal search for the defect's structures."]}}